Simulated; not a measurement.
{"formula": "SrCo4B4", "space_group": "P4_2/n", "property": "relaxed structure and formation energy", "method": {"name": "r²SCAN", "program": "dft", "known_error": "On magnetic metals in our tests, it missed measured formation enthalpies by 0.08 eV per atom and volumes by 2% on average. Its competing phases and elements may have used any of our builds. Put on one zero, their energies agreed within 0.13 meV per atom in nine of ten, but about one magnetic run in fifty ended in another state."}, "notes": ["A learned potential took the relaxation's first steps, and DFT finished it. No distortion of lower symmetry was looked for, except any that an order of spins or orbitals brings, so the crystal may be unstable against one.", "The hull is built from a list of measured and predicted phases of these elements, in the same method. Most of those were relaxed by a learned potential and then loosely by DFT, which in a few left the potential's cell as it was.", "In our tests the cohesive energies of 22 transition metals missed by 0.4 eV per atom on average, and a compound carries its elements' errors in proportion.", "The states at the Fermi level are averaged over about 0.1 eV.", "Our list of phases has no other structure of this formula, so none was compared.", "r²SCAN puts the magnetic metals Cr, Fe and Co too low in energy beside many of their compounds, so one that has been made can seem unstable, most of all where that element is among its competing phases. In our tests, the formation energies of CoSb, Co₂P, Zr₂Co, HfCo₂, FeGe, FeSi and Cr₃Si lay about 0.1 to 0.2 eV per atom above measured ones, but those of Pt's alloys with Cr or Fe (CrPt₃, FePt, FePt₃ and Fe₃Pt) lay about as far below.", "r²SCAN can give a metal moments that are too large, or that the real one lacks, and can choose the wrong order."], "structure": {"origin_choice": 2, "cell": {"a": 7.091, "c": 3.754}, "sites": [["Sr", "2a", 0.25, 0.25, 0.25], ["Co", "8g", 0.1156, 0.6366, 0.1442], ["B", "8g", 0.0507, 0.9144, 0.1461]], "relaxed_in": "r²SCAN", "before_relaxation": {"source": "a calculated one from the Alexandria database", "space_group": "P4_2/n", "origin_choice": 2, "cell": {"a": 7.092, "c": 3.798}, "sites": [["Sr", "2a", 0.25, 0.25, 0.25], ["Co", "8g", 0.114, 0.6328, 0.1409], ["B", "8g", 0.0526, 0.9139, 0.1437]]}}, "values": {"formation_energy_eV_per_atom": -0.248, "energy_above_hull_meV_per_atom": 38, "cohesive_energy_eV_per_atom": 5.3, "band_gap_eV": 0.0, "states_at_fermi_level_per_eV_per_atom": 0.32, "unenhanced_sommerfeld_coefficient_mJ_per_K2_per_mol_of_atoms": 0.76, "density_g_per_cm3": 6.45, "volume_Å3_per_atom": 10.49, "magnetic_order": "ferromagnetic", "kind_of_order_is_decided_in_this_method": true, "net_moment_μB_per_formula_unit": 2.0, "dimensions_of_bonding": 3, "is_polar": false, "nearest_neighbours_Å": {"B–B": 1.79, "Co–B": 1.98, "Sr–B": 2.79}, "neighbours": {"Sr": "12 B (4 at 2.79, 4 at 2.85 and 4 at 3.32 Å) and 8 Co (4 at 2.93 and 4 at 3.09 Å)", "Co": "5 B (4 at 1.98 to 2.10 and 1 at 2.39 Å), 6 Co (1 at 2.49, 4 at 2.58 and 1 at 2.76 Å) and 2 Sr at 2.93 and 3.09 Å", "B": "1 B at 1.79 Å, 5 Co (4 at 1.98 to 2.10 and 1 at 2.39 Å) and 3 Sr (1 at 2.79, 1 at 2.85 and 1 at 3.32 Å)"}, "shortest_distances_of_other_pairs_Å": {"Sr–Sr": 3.75}, "lowest_mixture_of_other_formulas": [{"formula": "SrCo2B2", "space_group": "I4/mmm", "share_of_atoms": 0.556, "formation_energy_eV_per_atom": -0.286, "structure_is_from": "Alexandria"}, {"formula": "CoB", "space_group": "Pnma", "share_of_atoms": 0.444, "formation_energy_eV_per_atom": -0.287, "structure_is_from": "the Materials Project"}], "energy_above_that_mixture_meV_per_atom": 38}, "notes_on_the_results": {"notes": ["The formation energy is relative to fcc Sr (ferromagnetic in r²SCAN, unlike the real metal; the moments lower that metal by about 8 meV per Sr atom), ferromagnetic fcc Co (lower in r²SCAN than its usual form) and α-rhombohedral B.", "The relaxed crystal is itself among the listed phases, one from Alexandria."]}, "run_times": {"relaxation_and_ground_state": ["The learned potential PET-OMat, first guess at the structure, which DFT may not use (18 atoms): 11 s on 4 vCPUs (AMD EPYC).", "r²SCAN single point, 9 runs (18 atoms): from 11 s (48 k-points, spin-polarised) to 89 s (512 k-points, spin-polarised) on 4 vCPUs, summing to 5.2 min.", "r²SCAN single point, 7 runs (36 atoms, spin-polarised): from 20 s (160 k-points, light settings) to 57 s (256 k-points) on 16 vCPUs (AMD EPYC), summing to 3.7 min.", "r²SCAN relaxation, 3 runs (spin-polarised): from 42 s (18 atoms, 192 k-points, 6 steps) to 44 s (36 atoms, 96 k-points, 6 steps) on 16 vCPUs (AMD EPYC), summing to 2.1 min.", "r²SCAN relaxation (18 atoms, 192 k-points, 7 steps): 35 s on 4 vCPUs (Intel Xeon 6975P-C).", "r²SCAN relaxation (36 atoms, 96 k-points, spin-polarised, 6 steps): 7 s on one H100 GPU.", "r²SCAN single point, 4 runs (18 atoms, 224 k-points, spin-polarised, light settings): 3.0 to 15 min each on 4 vCPUs, summing to 43 min.", "r²SCAN single point with band energies (18 atoms, 512 k-points, bands at 176 k-points, spin-polarised): 28 s on 16 vCPUs (AMD EPYC).", "Together these used 5.0 vCPU-hours and 7 s of an H100."]}}